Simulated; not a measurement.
{"formula": "Hg3CdH4", "space_group": "Immm", "property": "electric field gradients and quadrupole couplings", "method": {"name": "r²SCAN+rVV10", "program": "dft", "known_error": "These runs use's own PAW data, which differ from the ground state's."}, "notes": ["The gradients are for atoms at rest. Vzz is the tensor's principal value of largest size. A coupling is the size of eQVzz/h, for the isotope's tabulated quadrupole moment Q (Stone, IAEA, INDC(NDS)-0833, 2021). A site's number counts its element's sites in the structure's order.", "Spin–orbit coupling is left out, which can move the gradients at and beside Hg. In our tests it moved some heavy elements' by next to nothing, and Bi's in Bi₂Se₃ by over half.", "Our tests had no ²H."], "caution": "Some of these results are doubtful; see the notes after them.", "structure": {"cell": {"a": 3.325, "b": 4.687, "c": 22.199}, "sites": [["Hg", "2a", 0, 0, 0], ["Hg", "4j", 0.5, 0, 0.1261], ["Cd", "2c", 0.5, 0.5, 0], ["H", "8m", 0.3878, 0, 0.2807]], "relaxed_in": "r²SCAN+rVV10", "starting_structure": "a calculated one from the Alexandria database"}, "values": {"sites": {"Hg1": {"Vzz_1e21_V_per_m2": 36.0, "asymmetry": 0.71, "Vzz_axis": "along c", "isotope": "201Hg", "quadrupole_coupling_size_MHz": 337, "highest_NQR_line_MHz": 182}, "Hg2": {"Vzz_1e21_V_per_m2": -7.99, "asymmetry": 0.89, "Vzz_axis": "along a (towards a neighbouring Hg)", "isotope": "201Hg", "quadrupole_coupling_size_MHz": 74.8, "highest_NQR_line_MHz": 42.0}, "Cd": {"Vzz_1e21_V_per_m2": 19.4, "asymmetry": 0.34}, "H": {"Vzz_1e21_V_per_m2": 3.15, "asymmetry": 0.0, "isotope": "2H", "quadrupole_coupling_size_MHz": 0.218, "highest_NQR_line_MHz": 0.163}}}, "ground_state": {"method": "r²SCAN+rVV10", "program": "dft", "energy_above_hull_meV_per_atom": 145, "magnetic_order": "none"}, "notes_on_the_results": {"notes": ["At Hg2, a coarser mesh of k-points changes the gradient by 5%.", "At Cd and H, a coarser mesh of k-points may change the gradient by up to a quarter, or by 0.04 × 10²¹ V/m² where it is small.", "We haven't compared a gradient at Hg1 and Hg2 with measurement, so the known error doesn't cover it.", "Where the asymmetry is near 1, Vzz's sign and axis say little."]}, "run_times": {"this_property": ["r²SCAN+rVV10 single point with electric field gradients (8 atoms, 2,352 k-points): 99 s on 4 vCPUs (Intel Xeon).", "r²SCAN+rVV10 single point with electric field gradients on a coarser k-mesh as a check (8 atoms, 1,280 k-points): 43 s on 4 vCPUs (Intel Xeon).", "Together these used 9.5 vCPU-minutes."]}}